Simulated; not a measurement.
{"formula": "NaLaP4O12", "space_group": "P2_1/c", "property": "spin–orbit splittings at the band edges", "method": {"name": "r²SCAN with spin–orbit coupling", "program": "dft", "known_error": "In our tests on 11 semiconductors with no atom heavier than tellurium, r²SCAN's split-off energies were typically 5% under the measured ones (in Carrier and Wei, arXiv:cond-mat/0403409), while its gaps are usually too narrow, and its spin splittings have had only one test against measurement (Sakano et al., arXiv:1205.3005)."}, "notes": ["The bands, and so the gap, were made self-consistent with spin–orbit coupling, with no atom moved.", "The crystal has an inversion, which with time reversal keeps every level twofold, so no band's spins are split.", "Coordinates of k are in the reciprocal axes of the conventional cell.", "The remaining notes are on the crystal's structure and ground state.", "The gap in r²SCAN is typically 20 to 30% too narrow, by our tests."], "structure": {"cell": {"a": 7.26, "b": 13.192, "c": 12.39, "beta": 125.45}, "sites": [["Na", "4e", 0.0664, 0.22, 0.0666], ["La", "4e", 0.4613, 0.2164, 0.9758], ["P", "4e", 0.005, 0.5988, 0.258], ["P", "4e", 0.1205, 0.6146, 0.735], ["P", "4e", 0.3355, 0.628, 0.1931], ["P", "4e", 0.4207, 0.0884, 0.6945], ["O", "4e", 0.0782, 0.5146, 0.7887], ["O", "4e", 0.082, 0.1437, 0.8985], ["O", "4e", 0.0953, 0.6216, 0.1703], ["O", "4e", 0.187, 0.6047, 0.4032], ["O", "4e", 0.1981, 0.164, 0.2914], ["O", "4e", 0.2133, 0.6901, 0.8436], ["O", "4e", 0.3095, 0.5795, 0.7149], ["O", "4e", 0.3107, 0.7102, 0.1029], ["O", "4e", 0.3372, 0.1599, 0.582], ["O", "4e", 0.3451, 0.523, 0.1316], ["O", "4e", 0.3514, 0.1075, 0.7848], ["O", "4e", 0.4792, 0.1333, 0.1629]], "relaxed_in": "r²SCAN", "starting_structure": "a calculated one from the Materials Project"}, "values": {"r²SCAN_gap_without_the_coupling_eV": 6.1, "r²SCAN_gap_with_the_coupling_eV": 6.01, "valence_top_at": "near k = (0.33, 0, −0.33)", "conduction_bottom_at": "zone-boundary point k = (0.5, 0.5, −0.5)", "valence_spin_splitting_meV": 0, "valence_spin_splitting_coefficient_α_eV_Å": 0, "conduction_spin_splitting_meV": 0, "conduction_spin_splitting_coefficient_α_eV_Å": 0}, "ground_state": {"method": "r²SCAN", "program": "dft", "energy_above_hull_meV_per_atom": 0, "magnetic_order": "none"}, "notes_on_the_results": {"notes": ["Without the coupling, neither edge is a threefold level that lies clear of the other bands, so no split-off energy is given."]}, "run_times": {"this_property": ["r²SCAN+SOC single point with band energies (72 atoms, 12 k-points, with a search for the band edges over many further k-points): 88 s on 16 vCPUs (AMD EPYC)."]}}